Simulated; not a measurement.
{"material": "amorphous SiO₂/largely crystalline HfO₂ with an oxide layer of 75% La and 25% Hg", "family": "dipole layers between amorphous silica and largely crystalline hafnia", "design": {"dopant": "La", "codopant": "Hg", "share": 25}, "added_cations_1e14_per_cm2": {"Hg": 1.81, "La": 5.44}, "method": "Learned potentials made this structure. NEP89 quenched the two films, and PET-MAD relaxed them, and then, with every mass set to 25 u, melted the middle of the stack at 5000 K, held it at 3200 K for 4.5 ps, cooled it to 1400 K in 9 ps and then to 100 K, and relaxed it. r²SCAN at 500 eV (PAW, Γ point, dipole correction) then relaxed it for up to 12 steps, towards 0.12 eV/Å. Atoms tagged 0 stayed where the potentials put them, and those tagged 2 moved as one body. The undoped stacks' and crystalline oxides' values were calculated beforehand in the DFT code, with the same PAW files. A threshold shift is the vacuum step of a blank, which is the same stack with a layer of HfO₂, less this stack's.", "check_against_measurements": "This method missed its check: for six elements, differences between mean shifts were 0.32 V off, where 0.25 was allowed and predicting no change gives 0.44. That supports a large change's direction, and not its size. The other quantities are unchecked. No measured shift was compared for Hg.", "limits": "There is no silicon channel, gate metal or fixed charge, and the layer was put at the interface by hand. The potentials have no explicit long-range electrostatics. PET-MAD's energies favour large dipoles more than r²SCAN's do, so it probably exaggerates differences between layers. The slab's free faces can set its gap. The melt's height is fixed by an assumed volume for each oxide, which the added thickness mostly repeats.", "note": "This is one small glass. Its step scatters from glass to glass by 0.6 to 1.2 V, depending on the layer, so only the mean of many is a prediction. A state's shares are as the DFT code divides it among the atoms, and another division would give other shares.", "zero_of_the_shifts": "The blank only adds HfO₂ to HfO₂, which should shift nothing, yet its vacuum step lies 0.26 ± 0.05 V from that of the stack with no layer, for an unknown cause. So the zero of these shifts is unsure by about that much, and those from the blank were mostly more negative than the measured ones.", "threshold_shift_of_all_cells_V": {"mean": -0.756, "standard_error": 0.068, "cells": 102, "mean_from_the_stack_with_no_layer": -0.483}, "left_out_of_the_mean_because": "the gap was under 0.2 eV", "r2SCAN": {"vacuum_step_hafnia_less_silica_eV": -0.762, "slab_gap_eV": 0.022, "highest_filled_state_shares": {"O": 0.92, "Si": 0.0, "Hf": 0.03, "La": 0.02, "Hg": 0.03}, "lowest_empty_state_shares": {"O": 0.93, "Si": 0.0, "Hf": 0.03, "La": 0.01, "Hg": 0.03}, "threshold_shift_V": -0.292, "largest_force_left_eV_per_angstrom": 0.106, "dopants": {"Hg": {"effective_coordination_number": 1.78, "oxygen_bond_angstrom": 2.1, "share_of_its_oxygens_on_Si": 0.67, "share_of_its_oxygens_on_Hf": 0.0}, "La": {"effective_coordination_number": 5.63, "oxygen_bond_angstrom": 2.438, "share_of_its_oxygens_on_Si": 0.46, "share_of_its_oxygens_on_Hf": 0.54}}, "Si_O_Si_bridges": 43, "oxygens_on_one_Si": 10, "O_O_bonds": 0}, "structure_from_the_learned_potentials": {"cell_angstrom": [10.5, 10.5, 29.0], "elements": "O Si O O O Si Si Si Si O O Si O O Si O O Si O O O Si O O O O O Si Si Si O O O O O Si O Si O Si O O O Si Si O O O Si Si O O Si O Si O O O O O O Si O O Si O O O O O O Si Hf O O Hf O Hf O Hf O O Hf O Hf O O O O O Hf Hf Hf O O Hf O O O Hf O Hf O Hf O O O O Hf Hf Hf Hf O Hf O O O Hf O O O O O Hf O Hf O O O O Hf O O O O Hf O O O O O Hf O O La O O O O Hg La La La La O O O O O O Hg O La", "tags": "0001011010000111101011011110001101000101110000011001111010000110010101112222112111222211111122212211222211112211122221122121221111122111212222111111111111111111111", "positions_angstrom": [[9.705, 2.914, 5.182], [5.353, 4.503, 6.593], [2.316, 9.972, 5.706], [6.619, 3.483, 10.286], [0.91, 6.389, 7.522], [6.706, 5.536, 15.168], [5.983, 9.078, 10.991], [0.956, 6.766, 5.923], [0.273, 8.314, 10.5], [6.154, 0.969, 7.788], [7.594, 1.298, 5.62], [10.492, 2.656, 8.332], [0.578, 3.699, 7.237], [5.224, 5.647, 14.437], [5.126, 3.565, 9.61], [1.464, 7.521, 9.699], [0.296, 10.014, 10.326], [9.18, 1.547, 5.958], [5.586, 10.083, 9.778], [6.654, 5.392, 6.213], [9.972, 3.302, 13.866], [1.058, 6.585, 12.896], [1.204, 1.643, 8.71], [1.592, 7.068, 14.334], [7.061, 7.065, 15.686], [10.142, 5.781, 13.034], [6.494, 4.53, 16.383], [7.882, 5.614, 7.219], [3.874, 9.891, 6.243], [2.011, 6.292, 8.708], [8.324, 5.821, 10.351], [8.666, 3.863, 11.759], [5.508, 2.968, 6.076], [1.712, 3.137, 11.496], [10.183, 0.298, 5.609], [0.75, 9.684, 6.172], [4.953, 0.424, 5.54], [8.023, 7.194, 9.548], [9.308, 1.839, 7.557], [2.504, 4.436, 11.028], [9.321, 8.084, 9.883], [4.113, 4.222, 10.728], [0.666, 5.363, 5.1], [6.073, 1.426, 6.222], [3.725, 6.947, 6.405], [9.153, 5.271, 6.374], [5.13, 4.514, 8.214], [2.004, 4.928, 9.516], [9.115, 4.537, 13.235], [10.303, 4.247, 5.915], [4.221, 5.457, 5.948], [9.638, 3.242, 9.63], [1.316, 0.033, 9.11], [7.078, 9.896, 11.843], [8.129, 4.205, 10.054], [3.804, 10.355, 7.807], [8.946, 0.683, 13.237], [2.442, 7.147, 5.469], [4.506, 8.368, 6.168], [0.769, 9.697, 7.805], [0.193, 8.203, 5.706], [6.61, 8.593, 15.315], [6.478, 0.866, 14.125], [7.91, 7.113, 7.869], [4.909, 0.551, 8.757], [2.167, 5.686, 12.06], [7.689, 4.542, 8.44], [4.501, 2.035, 9.35], [3.37, 6.848, 8.002], [4.598, 8.775, 11.742], [6.705, 7.839, 10.217], [7.519, 10.424, 13.312], [1.01, 6.427, 23.462], [1.001, 2.425, 21.893], [1.01, 4.95, 22.078], [4.508, 1.173, 23.474], [7.905, 0.799, 18.19], [2.723, 10.151, 18.368], [2.759, 5.276, 23.894], [1.084, 2.307, 19.647], [4.466, 3.582, 18.306], [9.692, 10.071, 16.507], [6.257, 3.836, 22.368], [6.26, 0.025, 23.9], [1.006, 1.17, 23.473], [8.006, 10.203, 22.079], [6.204, 8.828, 20.257], [2.766, 3.574, 20.228], [2.784, 8.867, 20.165], [9.998, 6.301, 19.505], [6.217, 4.804, 18.5], [4.486, 2.168, 19.743], [8.008, 6.426, 23.464], [4.504, 7.674, 21.886], [1.008, 10.205, 22.072], [9.509, 4.631, 18.129], [2.756, 2.467, 23.848], [8.003, 2.426, 21.888], [1.832, 6.807, 17.826], [9.59, 10.04, 18.536], [6.26, 7.716, 23.841], [8.007, 1.174, 23.472], [4.509, 10.201, 22.085], [2.758, 3.834, 22.372], [6.214, 3.567, 20.266], [2.789, 1.042, 19.979], [1.474, 1.282, 17.878], [7.779, 3.437, 18.322], [6.257, 9.088, 22.369], [9.757, 9.091, 22.358], [6.223, 10.013, 18.561], [2.868, 4.954, 18.481], [3.15, 2.195, 14.752], [4.508, 6.421, 23.469], [2.751, 7.719, 23.839], [9.75, 2.47, 23.85], [8.003, 7.676, 21.879], [1.138, 7.504, 19.7], [6.244, 6.284, 20.025], [9.759, 5.281, 23.892], [4.507, 4.95, 22.078], [2.786, 4.851, 16.381], [9.758, 7.721, 23.829], [4.548, 7.442, 19.772], [4.504, 2.422, 21.889], [2.756, 9.087, 22.364], [10.117, 5.631, 16.501], [9.694, 3.561, 20.168], [9.867, 1.076, 19.822], [6.546, 9.775, 16.454], [8.114, 7.278, 19.765], [9.759, 0.026, 23.89], [6.258, 5.274, 23.892], [9.751, 8.753, 20.276], [2.82, 6.276, 20.08], [8.003, 2.169, 19.796], [2.753, 0.024, 23.893], [4.595, 6.153, 18.073], [8.007, 4.953, 22.076], [1.01, 7.675, 21.875], [6.255, 2.467, 23.843], [9.756, 3.838, 22.373], [6.196, 1.024, 19.988], [0.886, 9.063, 18.345], [3.605, 7.143, 16.008], [4.55, 0.795, 17.965], [2.781, 9.488, 16.354], [5.074, 8.579, 14.814], [4.542, 8.771, 18.248], [4.274, 3.846, 14.592], [0.145, 7.715, 16.211], [1.228, 3.224, 15.961], [10.26, 2.024, 11.888], [8.386, 1.358, 15.899], [7.73, 9.067, 14.227], [7.916, 5.948, 18.235], [7.829, 5.013, 14.089], [0.59, 7.939, 12.033], [8.002, 8.726, 18.406], [9.684, 2.921, 16.809], [3.092, 9.682, 10.586], [1.067, 3.951, 18.345], [4.398, 0.339, 15.446]]}, "structure_after_r2SCAN": {"cell_angstrom": [10.5, 10.5, 29.0], "elements": "O Si O O O Si Si Si Si O O Si O O Si O O Si O O O Si O O O O O Si Si Si O O O O O Si O Si O Si O O O Si Si O O O Si Si O O Si O Si O O O O O O Si O O Si O O O O O O Si Hf O O Hf O Hf O Hf O O Hf O Hf O O O O O Hf Hf Hf O O Hf O O O Hf O Hf O Hf O O O O Hf Hf Hf Hf O Hf O O O Hf O O O O O Hf O Hf O O O O Hf O O O O Hf O O O O O Hf O O La O O O O Hg La La La La O O O O O O Hg O La", "tags": "0001011010000111101011011110001101000101110000011001111010000110010101112222112111222211111122212211222211112211122221122121221111122111212222111111111111111111111", "positions_angstrom": [[9.705, 2.914, 5.182], [5.353, 4.503, 6.593], [2.316, 9.972, 5.706], [6.626, 3.453, 10.266], [0.91, 6.389, 7.522], [6.776, 5.281, 14.997], [5.954, 8.976, 10.911], [0.956, 6.766, 5.923], [0.26, 8.297, 10.495], [6.154, 0.969, 7.788], [7.594, 1.298, 5.62], [10.492, 2.656, 8.332], [0.578, 3.699, 7.237], [5.325, 5.397, 14.221], [5.137, 3.549, 9.59], [1.452, 7.513, 9.694], [0.296, 9.995, 10.321], [9.18, 1.547, 5.958], [5.576, 10.038, 9.744], [6.654, 5.392, 6.213], [10.04, 3.146, 13.71], [1.109, 6.51, 12.803], [1.204, 1.643, 8.71], [1.67, 6.896, 14.264], [7.084, 6.805, 15.564], [10.224, 5.663, 12.963], [6.59, 4.198, 16.143], [7.882, 5.614, 7.219], [3.874, 9.891, 6.243], [2.011, 6.292, 8.708], [8.369, 5.791, 10.35], [8.684, 3.765, 11.684], [5.508, 2.968, 6.076], [1.719, 3.091, 11.452], [10.183, 0.298, 5.609], [0.75, 9.684, 6.172], [4.953, 0.424, 5.54], [8.024, 7.155, 9.54], [9.308, 1.839, 7.557], [2.518, 4.383, 10.963], [9.294, 8.076, 9.92], [4.124, 4.188, 10.715], [0.666, 5.363, 5.1], [6.073, 1.426, 6.222], [3.725, 6.947, 6.405], [9.153, 5.271, 6.374], [5.13, 4.514, 8.214], [2.003, 4.901, 9.476], [9.203, 4.41, 13.105], [10.303, 4.247, 5.915], [4.221, 5.457, 5.948], [9.644, 3.246, 9.601], [1.323, 0.024, 9.1], [7.117, 9.76, 11.714], [8.132, 4.184, 10.028], [3.804, 10.355, 7.807], [9.081, 0.446, 13.121], [2.442, 7.147, 5.469], [4.506, 8.368, 6.168], [0.769, 9.697, 7.805], [0.193, 8.203, 5.706], [6.741, 8.331, 15.09], [6.633, 0.606, 14.046], [7.91, 7.113, 7.869], [4.909, 0.551, 8.757], [2.221, 5.645, 11.982], [7.689, 4.542, 8.44], [4.496, 2.022, 9.355], [3.37, 6.848, 8.002], [4.573, 8.698, 11.672], [6.648, 7.728, 10.149], [7.647, 10.201, 13.158], [1.225, 5.884, 23.232], [1.217, 1.882, 21.664], [1.225, 4.407, 21.848], [4.723, 0.63, 23.244], [8.144, 0.249, 18.056], [2.974, 9.569, 18.198], [2.975, 4.734, 23.664], [1.226, 1.868, 19.472], [4.682, 3.062, 18.039], [9.899, 9.525, 16.357], [6.473, 3.293, 22.138], [6.475, -0.518, 23.67], [1.222, 0.627, 23.243], [8.221, 9.661, 21.849], [6.429, 8.274, 20.012], [2.992, 3.044, 19.981], [3.01, 8.321, 19.941], [10.22, 5.776, 19.242], [6.429, 4.311, 18.24], [4.711, 1.667, 19.513], [8.224, 5.883, 23.234], [4.72, 7.131, 21.656], [1.223, 9.662, 21.842], [9.717, 4.085, 17.951], [2.972, 1.924, 23.618], [8.218, 1.884, 21.658], [2.032, 6.295, 17.502], [9.824, 9.521, 18.392], [6.476, 7.173, 23.612], [8.222, 0.632, 23.242], [4.724, 9.658, 21.855], [2.973, 3.292, 22.142], [6.442, 3.032, 19.992], [2.961, 0.516, 19.75], [1.705, 0.726, 17.82], [7.977, 2.884, 17.994], [6.473, 8.545, 22.14], [9.972, 8.548, 22.128], [6.44, 9.504, 18.366], [3.113, 4.422, 18.257], [3.27, 1.959, 14.556], [4.724, 5.878, 23.239], [2.967, 7.176, 23.609], [9.966, 1.928, 23.62], [8.219, 7.133, 21.649], [1.325, 6.958, 19.531], [6.466, 5.745, 19.788], [9.974, 4.738, 23.662], [4.722, 4.407, 21.849], [2.972, 4.556, 16.137], [9.974, 7.179, 23.599], [4.778, 6.905, 19.557], [4.72, 1.88, 21.659], [2.972, 8.544, 22.134], [10.314, 4.969, 16.233], [9.891, 3.056, 19.908], [10.077, 0.57, 19.649], [6.739, 9.456, 16.277], [8.303, 6.76, 19.539], [9.974, -0.516, 23.66], [6.474, 4.732, 23.662], [9.976, 8.208, 20.045], [3.002, 5.749, 19.818], [8.183, 1.658, 19.572], [2.969, -0.518, 23.663], [4.798, 5.649, 17.871], [8.223, 4.411, 21.846], [1.226, 7.133, 21.645], [6.47, 1.924, 23.613], [9.971, 3.295, 22.143], [6.402, 0.497, 19.787], [1.117, 8.474, 18.133], [3.833, 6.888, 15.83], [4.743, 0.294, 17.821], [2.991, 9.141, 16.19], [5.226, 8.388, 14.561], [4.751, 8.242, 18.003], [4.392, 3.594, 14.328], [0.182, 7.22, 16.06], [1.237, 3.111, 15.516], [10.265, 1.882, 11.698], [8.577, 0.826, 15.775], [7.882, 8.798, 14.025], [8.15, 5.426, 18.0], [7.95, 4.893, 13.966], [0.601, 7.888, 12.026], [8.229, 8.199, 18.173], [10.061, 2.247, 16.762], [3.102, 9.663, 10.531], [1.301, 3.486, 18.113], [4.546, 0.11, 15.294]]}, "run_times": ["melt and quench of 2 cells with the learned potential PET-MAD, 64 runs (163 atoms): 2,840 to 6,545 s each on 4 vCPUs (AMD EPYC, Intel Xeon).", "r²SCAN relaxation, 112 runs (163 atoms): 130 to 1,193 s each on 16 vCPUs (AMD EPYC, Intel Xeon).", "HSE06 single point, 4 runs (163 atoms): 837 to 1,008 s each on 16 vCPUs (Intel Xeon)."]}